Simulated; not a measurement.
{"formula": "Ca2MgSi2O7", "space_group": "P2_1/c", "property": "band gap", "method": {"name": "HSE06, without phonons or spin–orbit coupling, but for the values that name the coupling", "program": "dft"}, "values": {"band_gap_eV": 6.51, "gap_type": "direct", "valence_top_at": "Γ", "conduction_bottom_at": "Γ", "least_direct_gap_eV": 6.51, "band_gap_with_spin_orbit_eV": 6.51}, "measured": ["Measured on Ca2MgSi2O7 (P-421m): optical gap 7.0 eV (roughly, between 10 K and room temperature, from the excitation spectra of Eu²⁺)."], "structure": {"cell": {"a": 9.122, "b": 7.71, "c": 9.826, "beta": 121.43}, "sites": [["Ca", "4e", 0.0702, 0.2175, 0.026], ["Ca", "4e", 0.4187, 0.5536, 0.6987], ["Mg", "4e", 0.2155, 0.6052, 0.8882], ["Si", "4e", 0.1607, 0.541, 0.2878], ["Si", "4e", 0.3864, 0.2295, 0.4181], ["O", "4e", 0.0045, 0.0619, 0.6404], ["O", "4e", 0.1426, 0.5512, 0.4442], ["O", "4e", 0.179, 0.7287, 0.2243], ["O", "4e", 0.2503, 0.095, 0.2837], ["O", "4e", 0.3404, 0.0705, 0.8408], ["O", "4e", 0.3745, 0.2266, 0.5759], ["O", "4e", 0.432, 0.6856, 0.0671]], "relaxed_in": "r²SCAN", "starting_structure": "a calculated one from the Materials Project"}, "ground_state": {"method": "r²SCAN", "program": "dft", "energy_above_hull_meV_per_atom": 20, "band_gap_eV": 5.46, "magnetic_order": "none"}, "notes_on_the_results": {"notes": ["Spin–orbit coupling doesn't change the gap in r²SCAN on this structure, and so is taken not to change HSE06's."], "on_the_method": {"known_error": "In our tests on 19 crystals other than halides to which it gave over 6 eV, HSE06 missed the measured gap, mostly an edge of absorption, by 0.65 eV on average, and was usually too narrow."}}, "run_times": {"this_property": ["HSE06 single point with band energies (48 atoms, 8 k-points, bands at 4 k-points): 55 s on 16 vCPUs (AMD EPYC).", "r²SCAN+SOC single point with band energies (48 atoms, 3×3×3 k-mesh, with a search for the band edges over many further k-points): 52 s on 16 vCPUs (AMD EPYC).", "Together these used 29 vCPU-minutes.", "Of these, the runs added for a study of the band edges with spin–orbit coupling (methods run: r²SCAN+SOC) used 14 vCPU-minutes.", "A calculation may also rest on runs that weren't added for it."]}}